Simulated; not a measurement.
{"formula": "C10H21Cl2N3OPt", "space_group": "P-1", "property": "orbital make-up of the electronic states", "method": {"name": "r²SCAN+rVV10, with Löwdin's projections of the states", "program": "our DFT code", "known_error": "In our tests on 61 crystals, our DFT code and VASP agreed within 0.05 eV on a centre and 1 point on a share nine times in ten, but another choice of orbitals often changes a share by 10 to 60% of itself, and typically moves a centre by 0.1 eV, or by 0.3 for an early metal's d and 0.7 for a metal's p."}, "notes": ["Our DFT code projects the states on free atoms' orbitals, made orthogonal by Löwdin's method, and our own script averages over energy, so counts and shares are approximate.", "A shell's centre is the mean energy of the middle 80% of its filled states, over all its element's atoms, and its marks are the means around their 10% and 90% points. Its count includes its share of the bonds, so a formally empty shell has one too.", "What a shell has below the lowest energy that is counted, as in the 2s bands of N, O and F, is left out, so its count can be short.", "Energies are from the valence-band top, and states are counted down to −12 eV. A shell may have gaps between its marks, so its centre is a mean and needn't be a level. Weight in a distant band can pull a mark far out, and the centre too.", "The shares of the highest filled and the lowest empty state are means over any states that are degenerate with them. Those within 0.3 eV can differ, since a flatter band nearby can outweigh that state.", "The rest of the states lies in shells that aren't named, such as most elements' outer s, or in no orbital, as between the atoms. Most metals' empty p shells aren't projected on, so their neighbours' counts and shares take in part of that weight.", "These states are calculated without spin–orbit coupling, which would split Pt 5d.", "The remaining notes are on the crystal's structure and ground state.", "In a crystal of molecules, the gap in r²SCAN+rVV10 was typically 35 to 45% narrower than by G₀W₀ in our tests.", "With spin–orbit coupling a gap in r²SCAN+rVV10 is usually too narrow, so it needn't be nearer the real one than the gap without."], "caution": "The crystal's structure or ground state is in some doubt; see the notes after the results.", "structure": {"cell": {"a": 6.174, "b": 6.822, "c": 16.41, "alpha": 84.43, "beta": 100.76, "gamma": 92.16}, "sites": [["N", "2i", 0.1984, 0.2064, 0.2366], ["N", "2i", 0.2577, 0.1681, 0.4092], ["N", "2i", 0.2049, 0.7528, 0.0081], ["H", "2i", -0.0265, 0.6094, 0.5985], ["H", "2i", 0.0327, 0.5763, 0.762], ["H", "2i", 0.0594, 0.1919, 0.9396], ["H", "2i", 0.1337, 0.1769, 0.1766], ["H", "2i", 0.2204, 0.1071, 0.4646], ["H", "2i", 0.1924, 0.5044, 0.1899], ["H", "2i", 0.2239, 0.6439, 0.323], ["H", "2i", 0.291, 0.4459, 0.4569], ["H", "2i", 0.2686, 0.8294, 0.1302], ["H", "2i", 0.2244, 0.5505, 0.9212], ["H", "2i", 0.2429, 0.8029, 0.8834], ["H", "2i", 0.2636, 0.7751, 0.6663], ["H", "2i", 0.4558, 0.6589, 0.1076], ["H", "2i", 0.4731, 0.9111, 0.0711], ["H", "2i", 0.4705, 0.0233, 0.2455], ["H", "2i", 0.5244, -0.0155, 0.4102], ["H", "2i", 0.4696, 0.6921, 0.953], ["H", "2i", 0.5007, 0.2634, 0.1968], ["H", "2i", 0.5953, 0.2004, 0.4632], ["H", "2i", 0.3924, 0.4691, 0.6145], ["H", "2i", 0.428, 0.4441, 0.7233], ["Pt", "2i", -0.068, 0.9821, 0.6809], ["C", "2i", 0.0123, 0.2321, -0.0027], ["C", "2i", 0.1455, 0.4149, 0.2432], ["C", "2i", 0.2021, 0.3807, 0.4014], ["C", "2i", 0.2682, 0.4898, 0.324], ["C", "2i", 0.2902, 0.6957, 0.9372], ["C", "2i", 0.3594, 0.7899, 0.0833], ["C", "2i", 0.4409, 0.1788, 0.2487], ["C", "2i", 0.4953, 0.1419, 0.4078], ["C", "2i", 0.5164, 0.4711, 0.3293], ["C", "2i", 0.5606, 0.2522, 0.3303], ["O", "2i", 0.1505, 0.2599, 0.0604], ["Cl", "2i", 0.0532, 0.1937, 0.5781], ["Cl", "2i", 0.1355, 0.144, 0.7891]], "relaxed_in": "r²SCAN+rVV10", "starting_structure": "a measured one from the Crystallography Open Database"}, "values": {"filled_shells": {"N 2p": {"electrons_per_atom": 3.4, "centre_eV": -5.76, "lower_mark_eV": -9.4, "upper_mark_eV": -1.3}, "H 1s": {"electrons_per_atom": 0.7, "centre_eV": -5.52, "lower_mark_eV": -9.9, "upper_mark_eV": -2.2}, "Pt 5d": {"electrons_per_atom": 8.6, "centre_eV": -1.21, "lower_mark_eV": -4.8, "upper_mark_eV": -0.1}, "C 2p": {"electrons_per_atom": 2.9, "centre_eV": -5.32, "lower_mark_eV": -9.0, "upper_mark_eV": -2.5}, "O 2p": {"electrons_per_atom": 4.7, "centre_eV": -3.19, "lower_mark_eV": -7.0, "upper_mark_eV": -0.8}, "Cl 3p": {"electrons_per_atom": 5.5, "centre_eV": -1.97, "lower_mark_eV": -3.9, "upper_mark_eV": -0.2}}, "shares_within_0.3_eV_of_the_valence_band_top_percent": {"Pt 5d": 61, "Cl 3p": 26, "C 2p": 3, "N 2p": 2, "H 1s": 2, "O 2p": 1, "the rest": 5}, "shares_within_0.3_eV_of_the_conduction_band_bottom_percent": {"Pt 5d": 45, "Cl 3p": 17, "N 2p": 17, "H 1s": 5, "C 2p": 2, "the rest": 13}, "shares_of_the_highest_filled_state_percent": {"Pt 5d": 52, "Cl 3p": 40, "C 2p": 3, "N 2p": 2, "O 2p": 1, "H 1s": 1, "the rest": 1}, "shares_of_the_lowest_empty_state_percent": {"Pt 5d": 44, "N 2p": 16, "Cl 3p": 16, "H 1s": 7, "C 2p": 3, "the rest": 15}}, "ground_state": {"method": "r²SCAN+rVV10", "program": "our DFT code", "energy_above_hull_meV_per_atom": 143, "magnetic_order": "none"}, "notes_on_the_results": {"notes": ["The remaining notes are on the crystal's structure and ground state.", "The crystal's relaxation moved far from the starting structure.", "Its volume ends 7% smaller than in the measured structure from which it began. The calculation leaves out thermal and zero-point expansion."]}, "run_times": {"this_property": ["Our DFT code, r²SCAN+rVV10 single point with density of states (76 atoms, 48 k-points, 288-point k-mesh for the density of states): 2.1 min on 16 vCPUs (AMD EPYC)."]}}